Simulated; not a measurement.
{"subject": "Segregation of W in place of Al to the Σ7 (321)[-111] symmetric tilt boundary of NiAl (CsCl type)", "series": ["Guests in place of Al at the Σ7 (321)[-111] symmetric tilt boundary of NiAl (CsCl type), in which the guest changes", "W in place of Al at the grain boundaries of NiAl (CsCl type), in which the boundary changes"], "method": "Plane-wave PAW r²SCAN, at a cutoff of 480 eV, with no spin–orbit coupling, zero-point energy or entropy. The periodic cell has 204 sites and one guest for every 0.92 nm² of the boundary, 9.1 Å from its images. Its size is fixed, and its second boundary, whose atoms are held, is 13.2 Å away. The learned potential PET-MAD proposed forms at the boundary from 57 starts. r²SCAN relaxed 7 of those forms, mostly the likeliest to be lowest. The perfect crystal, in a cell of 128 sites, was searched likewise. Throughout, the perfect crystal included, the guest replaces one Al atom. It may prefer another sort of site, which isn't compared here. A guest beside a vacancy wasn't tried, and a large one may lie lower there. Relaxations ran to 0.015 eV/Å, looser than the program's default, on 4 k-points with a Gaussian smearing of 0.25 eV. Each energy is a single point on 24 k-points, at a smearing of 0.15 eV, with a search for lower electronic states, extrapolated to no smearing. In those the program solves a few k-points and interpolates to the rest, which isn't its default, and the search's trials take a coarser mesh. The other cells' meshes are about as dense. The other methods are such single points on r²SCAN's lowest structures, scaled to their own volume of NiAl: PBEsol (360 eV, lengths × 0.9993) and RPBE (360 eV, lengths × 1.0186). Neighbours are an element's atoms up to 1.25 times as far as its nearest. A Bader charge is left out where the program warned that the basins are ill-defined. A segregation energy is a form's energy less that of the guest's lowest form in the perfect crystal, so a negative one means that the boundary binds it. Whether the guest would dissolve or precipitate isn't tested.", "known_errors": "In our tests on 6 cases in conducting compounds, twice the area moved the lowest segregation energy by 0.03 eV on average (3% of the mean size, and at most 0.05 eV), and the change in the work of separation by 0.02 eV on average (2% of the mean size, and at most 0.03 eV). Harder searches on other potentials found a form over 0.05 eV lower, in the bulk or at the boundary, in 1 of 20 random cases, and on the faces in 1 of 20. The wider cells were of NiAl, RuAl and TiN, the searches were in those, ZrN and TaN, and neither had a silicide or an antisite.", "lab_check": "Too few measurements could be compared to pass or fail our segregation energies in conducting compounds. Against the only one, a loosely measured free energy in NiAl, r²SCAN bound the guest too strongly, by 438% of the measured size.", "clean_boundary": {"method": "r²SCAN", "crystal": "CsCl type", "sigma": 7, "disorientation_deg": 38.21, "energy_J_m2": 1.101, "excess_volume_A": 0.23, "work_of_separation_J_m2": 3.0, "roomiest_hole_radius_A": 1.91, "roomiest_hole_radius_in_the_bulk_A": 1.6, "repeat_in_coincidence_cells": 1, "found_by": "A search of 787 trials on interatomic potentials, ranked by the learned PET-MAD, varied the grains' slide, the boundary's number of atoms and its repeat, at the crystal's composition. r²SCAN relaxed the lowest candidates, and this is the lowest of those that ended soundly, or the simplest that ties with it."}, "in_the_perfect_crystal": [{"form": "in place of Al", "r²SCAN": {"site_without_the_guest": {"neighbours": "8 Ni at a mean 2.48 Å and 6 Al at a mean 2.86 Å", "Voronoi_volume_A3": 11.7}, "guest_to_neighbours_A": {"Ni": [2.48, 2.48, 2.48, 2.48, 2.49, 2.49, 2.49, 2.49], "Al": [2.89, 2.89, 2.89, 2.89, 2.89, 2.89]}, "guest_Voronoi_volume_A3": 11.9, "largest_move_of_the_host_A": 0.02, "guest_Bader_charge_e": 0.4}}], "at_the_boundary": [{"form": "in place of Al, 1.8 Å from the plane (the roomiest site)", "such_places_per_nm2": 3.26, "r²SCAN": {"site_without_the_guest": {"neighbours": "7 Ni at a mean 2.55 Å and 7 Al at a mean 2.99 Å", "Voronoi_volume_A3": 13.5}, "guest_to_neighbours_A": {"Ni": [2.46, 2.47, 2.53, 2.53, 2.58, 2.71, 2.8, 2.89], "Al": [2.7, 2.79, 2.94, 2.99, 3.0, 3.21, 3.26]}, "guest_Voronoi_volume_A3": 13.5, "largest_move_of_the_host_A": 0.25, "guest_Bader_charge_e": 0.35, "segregation_energy_eV": -0.44}}, {"form": "in place of Al, 0.5 Å from the plane", "such_places_per_nm2": 3.26, "r²SCAN": {"site_without_the_guest": {"neighbours": "7 Ni at a mean 2.47 Å and 6 Al at a mean 2.85 Å", "Voronoi_volume_A3": 12.1}, "guest_to_neighbours_A": {"Ni": [2.43, 2.44, 2.46, 2.48, 2.53, 2.56, 2.6], "Al": [2.61, 2.86, 2.87, 2.9, 2.92, 2.98]}, "guest_Voronoi_volume_A3": 12.4, "largest_move_of_the_host_A": 0.48, "guest_Bader_charge_e": 0.02, "segregation_energy_eV": -0.41}}, {"form": "in place of Al, 1.1 Å from the plane", "such_places_per_nm2": 3.26, "r²SCAN": {"site_without_the_guest": {"neighbours": "8 Ni at a mean 2.52 Å and 6 Al at a mean 3.00 Å", "Voronoi_volume_A3": 12.7}, "guest_off_that_site_A": 0.33, "guest_to_neighbours_A": {"Ni": [2.48, 2.48, 2.51, 2.54, 2.65, 2.7, 2.7, 2.88], "Al": [2.79, 2.81, 2.99, 3.02, 3.15, 3.25]}, "guest_Voronoi_volume_A3": 13.8, "largest_move_of_the_host_A": 0.6, "segregation_energy_eV": -0.41}}, {"form": "in place of Al, 2.8 Å from the plane", "such_places_per_nm2": 3.26, "r²SCAN": {"site_without_the_guest": {"neighbours": "8 Ni at a mean 2.50 Å and 6 Al at a mean 2.87 Å", "Voronoi_volume_A3": 12.0}, "guest_to_neighbours_A": {"Ni": [2.43, 2.44, 2.48, 2.49, 2.51, 2.56, 2.59, 2.6], "Al": [2.8, 2.83, 2.85, 2.86, 2.94, 3.09]}, "guest_Voronoi_volume_A3": 12.2, "largest_move_of_the_host_A": 0.13, "guest_Bader_charge_e": 0.37, "segregation_energy_eV": -0.19}}, {"form": "in place of Al, 2.8 Å from the plane", "such_places_per_nm2": 3.26, "r²SCAN": {"site_without_the_guest": {"neighbours": "8 Ni at a mean 2.48 Å and 6 Al at a mean 2.86 Å", "Voronoi_volume_A3": 11.7}, "guest_to_neighbours_A": {"Ni": [2.41, 2.47, 2.48, 2.48, 2.49, 2.5, 2.51, 2.53], "Al": [2.77, 2.86, 2.89, 2.9, 2.91, 2.95]}, "guest_Voronoi_volume_A3": 11.8, "largest_move_of_the_host_A": 0.57, "guest_Bader_charge_e": 0.37, "segregation_energy_eV": -0.12}}, {"form": "in place of Al, 2.1 Å from the plane", "such_places_per_nm2": 3.26, "r²SCAN": {"site_without_the_guest": {"neighbours": "7 Ni at a mean 2.46 Å and 6 Al at a mean 2.81 Å", "Voronoi_volume_A3": 11.9}, "guest_to_neighbours_A": {"Ni": [2.41, 2.46, 2.47, 2.48, 2.5, 2.51, 2.56], "Al": [2.65, 2.79, 2.87, 2.89, 2.91, 2.97]}, "guest_Voronoi_volume_A3": 12.3, "largest_move_of_the_host_A": 0.66, "guest_Bader_charge_e": 0.09, "segregation_energy_eV": -0.11}}, {"form": "in place of Al, 1.5 Å from the plane (the tightest site)", "such_places_per_nm2": 3.26, "r²SCAN": {"site_without_the_guest": {"neighbours": "7 Ni at a mean 2.41 Å and 5 Al at a mean 2.74 Å", "Voronoi_volume_A3": 11.3}, "guest_to_neighbours_A": {"Ni": [2.37, 2.38, 2.41, 2.49, 2.5, 2.5, 2.5], "Al": [2.64, 2.69, 2.71, 2.92, 2.95]}, "guest_Voronoi_volume_A3": 11.8, "largest_move_of_the_host_A": 0.49, "guest_Bader_charge_e": -0.27, "segregation_energy_eV": 0.16}}], "lowest_form": {"segregation_energy_eV": {"r²SCAN": -0.44, "PBEsol": -0.39, "RPBE": -0.31}, "agreement": "The methods agree on the sign. In r²SCAN, PBEsol and RPBE the boundary binds the guest. They span 0.13 eV, or 30% of the largest."}, "cohesion": {"method": "The cell is parted at the weakest cut that was found for the clean boundary (others may be as weak) by 13 Å of vacuum, with a dipole correction, and relaxed. The change in the work of separation is the guest's energy on the faces less that in its lowest form at the boundary (Rice and Wang's measure), so a positive one strengthens it and a negative one embrittles it. This is ideal brittle parting, with no plasticity, and it matters only as far as the guest gathers there. r²SCAN relaxed 3 of the potential's forms on the faces.", "lab_check": "Too few measurements could be compared to pass or fail our changes to cohesion in conducting compounds. r²SCAN had the right sign for 0 of 2 guests that mechanical tests find to strengthen NiAl's boundaries, or for 2 of 2 with the guest left where the cut finds it. No other compound was checked.", "with_the_guest_in_its_lowest_form_on_or_just_under_either_face": {"form": "in place of Al, 1.3 Å beneath the outermost plane of a face that ends in Al and Ni, though open to the vacuum", "r²SCAN": {"site_without_the_guest": {"neighbours": "7 Ni at a mean 2.49 Å and 5 Al at a mean 2.89 Å"}, "guest_to_neighbours_A": {"Ni": [2.4, 2.44, 2.46, 2.49, 2.55, 2.56, 2.56], "Al": [2.76, 2.81, 2.95, 2.96, 3.01]}, "largest_move_of_the_host_A": 0.08, "guest_Bader_charge_e": 0.35, "change_in_work_function_eV": 0.04, "segregation_energy_eV": -0.35}, "change_in_work_of_separation_eV_per_guest": {"r²SCAN": 0.09, "PBEsol": 0.1, "RPBE": 0.07}, "at_this_coverage": {"r²SCAN": {"J_m2": 0.02, "percent_of_the_clean_work": 0.5}}, "agreement": "The methods agree on the sign. In r²SCAN, PBEsol and RPBE it raises the work of separation of the boundary. They span 0.03 eV, or 30% of the largest."}, "with_the_guest_left_where_that_cut_finds_it": "the same form"}, "structure": {"about": "The lowest form at the boundary, relaxed in r²SCAN, in Å, from the guest outwards. The boundary is normal to z.", "cell": [[8.267, -6.186, 0.0], [6.614, 6.186, 0.0], [0.0, 0.0, 26.488]], "atoms": "W 0.00 0.00 0.00; Ni -2.43 0.07 0.39; Ni -1.00 2.25 0.15; Ni -0.95 -2.00 1.22; Ni 2.47 0.08 0.54; Ni 0.63 -2.21 -1.17; Al 1.51 2.23 0.14; Ni 0.51 1.79 -1.97; Al 1.51 -2.02 1.19; Ni -0.90 -0.43 -2.61; Ni 0.79 -0.33 2.77; Al -1.82 -2.04 -1.08; Al 1.50 -0.39 -2.56; Al -0.03 1.97 2.27; Al -1.89 1.71 -1.94; Al -1.69 -0.26 2.78; Al 3.13 -2.04 -1.07; Ni 2.45 2.06 2.30; Ni -2.52 2.04 2.29; Al -0.17 -4.02 0.16; Al 3.07 1.73 -1.95; Al -3.48 2.20 0.14; Al -3.47 -1.95 1.19; Al -0.17 4.13 -1.10; Al -0.20 -2.63 -3.44; Al 3.27 -0.28 2.84; Al -3.46 -0.40 -2.62; Al -0.22 1.35 -4.23; Ni 0.72 4.21 1.21; Ni -0.75 -2.45 3.74; Ni 3.98 2.25 0.15; Ni 2.33 -3.97 0.14; Ni 4.04 -1.98 1.24; Ni -0.88 1.46 4.45; Al -1.81 4.25 1.20; Ni 0.79 -4.18 2.30; Ni 2.29 -2.60 -3.38; Ni 4.02 -0.43 -2.68; Al 1.69 -2.48 3.81; Al 4.85 -0.02 -0.18; Ni 2.25 1.32 -4.18; Ni -4.29 -2.17 -1.19; Ni -1.12 -4.40 -1.98; Ni -2.64 4.04 -1.15; Al 1.61 1.47 4.47; Al -5.03 -0.03 -0.18; Ni -1.02 3.59 -3.39; Ni -2.68 -2.60 -3.39; Ni 0.66 -0.88 -4.93; Al 1.41 -4.48 -1.95; Ni -4.18 -0.30 2.89; Al -1.70 -4.22 2.29; Al 1.45 3.55 -3.44; Ni -2.73 1.34 -4.18; Ni -4.43 1.79 -1.99; Al 0.01 -0.70 5.20; Al -1.82 -0.85 -4.92; Ni 0.90 3.74 3.73; Al -1.62 3.71 3.81; Al -3.27 -2.47 3.81; Al -3.34 1.48 4.47; Ni -2.45 -0.70 5.19; Ni 2.49 -0.70 5.20; Al -5.00 1.99 2.29; Al 3.13 -0.87 -4.94; Al -3.50 3.55 -3.42; Ni 4.21 -2.44 3.76; Ni 4.08 1.45 4.46; Ni 0.84 -6.15 0.31; Ni 0.59 -4.85 -4.18; Ni 5.74 -0.31 2.90; Ni -5.90 -0.43 -2.67; Al 4.74 1.34 -4.23; Al -0.04 -4.71 4.48; Ni 0.63 3.11 -5.73; Ni -1.03 -3.07 -5.72; Ni -4.30 -0.88 -4.97; Ni -1.02 0.90 -6.50; Al 1.45 -3.08 -5.71; Al 1.46 0.90 -6.48; Ni 0.81 -2.91 6.04; Al -1.85 3.10 -5.72; Al 0.00 3.26 6.00; Al -5.19 1.35 -4.23; Ni 0.80 1.05 6.74; Al -1.66 -2.92 5.99; Al 6.46 -0.40 -2.61; Al -1.67 1.06 6.76; Al 3.10 3.10 -5.72; Al -6.67 -0.27 2.78; Al -4.95 -0.71 5.23; Al 4.97 -0.70 5.24; Al -0.18 5.32 -4.94; Ni 2.46 3.26 6.03; Ni -2.50 3.27 6.04; Al -0.20 -1.30 -7.24; Al -3.50 0.90 -6.48; Al 3.30 -2.92 6.00; Ni -5.83 1.44 4.45; Ni 5.62 -0.89 -4.96; Ni 3.93 -3.08 -5.72; Al 3.29 1.05 6.77; Ni -0.80 5.48 5.21; Ni -0.84 -1.15 7.52; Ni 3.94 0.90 -6.50; Ni 2.29 -1.31 -7.21; Ni -2.66 -1.31 -7.21; Al 1.64 -1.14 7.53; Ni -4.15 1.05 6.74; Al -3.31 -1.14 7.53; Al -0.19 -5.28 -6.48; Al -0.22 2.65 -8.02; Al 1.64 -5.13 6.77; Ni 4.13 -1.16 7.54; Ni 2.25 2.65 -8.05; Ni -1.02 4.88 -7.21; Al 4.76 -1.31 -7.26; Ni -0.87 2.84 8.28; Ni 0.60 -3.53 -8.05; Ni 0.68 0.51 -8.80; Ni -5.98 0.90 -6.50; Ni -2.71 2.65 -8.05; Al 1.62 2.82 8.31; Ni 5.77 1.06 6.75; Al -1.87 -3.53 -8.02; Al -0.03 -3.36 8.31; Al -1.82 0.48 -8.78; Al -5.16 -1.30 -7.26; Al 0.01 0.62 9.02; Al -1.66 5.05 7.54; Ni 2.44 -3.34 8.29; Ni -2.52 -3.34 8.28; Al 3.09 -3.53 -8.02; Al 3.14 0.48 -8.78; Al -3.34 2.82 8.31; Ni -2.45 0.63 9.07; Ni 2.51 0.63 9.08; Ni -5.80 -1.15 7.53; Al 1.41 -1.76 -9.43; Ni -1.11 -1.80 -9.50; Ni -4.28 0.51 -8.80; Ni 0.81 -1.62 9.86; Al -1.67 -1.59 9.81; Al -3.54 -1.77 -9.43; Al -4.95 0.62 9.02; Al 4.97 0.62 9.02; Ni 3.85 -1.80 -9.50; Ni 5.64 0.51 -8.80; Ni 0.54 4.38 -9.51; Al 3.29 -1.59 9.82; Al -1.89 4.42 -9.44; Ni -0.97 2.26 -10.38; Ni 0.85 -5.55 9.07; Ni -4.15 -1.63 9.86; Al 1.51 2.22 -10.49; Al -0.02 4.60 9.82; Ni 0.73 2.40 10.58; Al -0.16 -0.04 -10.95; Al -1.71 2.37 10.64; Al -6.78 0.48 -8.78; Ni -2.49 4.56 9.87; Ni 2.31 -0.09 -10.96; Al -0.14 -3.97 -10.49; Al -3.45 2.22 -10.49; Ni -2.65 -0.09 -10.96; Ni -0.92 -3.79 10.59; Ni -0.74 0.19 11.27; Ni 2.33 -3.92 -10.38; Ni 3.99 2.26 -10.38; Al 3.25 2.37 10.64; Al 1.59 -3.82 10.64; Al 1.68 0.25 11.30; Ni -4.23 2.40 10.59; Al -3.28 0.24 11.30; Al 4.80 -0.04 -10.95; Ni 4.22 0.19 11.27; Al -5.13 -0.04 -10.95; Ni -0.94 -2.23 -12.02; Al -0.06 -2.15 12.16; Al 1.58 -2.27 -12.06; Ni 2.42 -2.05 12.09; Ni -2.54 -2.05 12.08; Ni -5.70 0.19 11.27; Ni 0.71 3.95 -12.02; Al -3.38 -2.27 -12.06; Al -1.72 3.92 -12.06; Ni -0.89 4.13 12.08; Ni 4.02 -2.23 -12.02; Al 1.59 4.03 12.15; Al 6.64 0.25 11.30; Ni 0.77 -0.27 -13.09; Ni 7.27 -0.09 -10.96; Al -1.70 -0.22 -13.09; Al -0.14 2.00 13.09; Ni 2.26 1.93 -12.95; Al 4.90 -2.15 12.16; Ni -2.70 1.93 -12.95; Al 3.26 -0.22 -13.09; Ni 0.61 -4.26 -12.95; Ni -4.19 -0.27 -13.09; Al -1.79 -4.19 13.09; Al -5.10 2.00 13.09; Ni 5.73 -0.27 -13.09; Al -6.66 -0.22 -13.09"}, "run_times": ["relaxations with the learned potential PET-MAD, which propose the guest's sites, 3 runs (128 to 204 atoms): 45 to 338 s each on 16 vCPUs (AMD EPYC, Intel Xeon).", "r²SCAN relaxation, 2 runs (128 atoms): 86 to 216 s each on 8 vCPUs (AMD EPYC, Intel Xeon).", "r²SCAN single point, with a search for lower electronic states, in the DFT code, 4 runs (128 to 204 atoms): 30 to 73 s each on one H200.", "PBEsol stresses of the perfect crystal, for its lattice, in the DFT code (2 atoms): 5 s on 16 vCPUs (AMD EPYC).", "PBEsol single point, with a search for lower electronic states, in the DFT code, 3 runs (128 to 204 atoms): 26 to 35 s each on one H100.", "PBEsol single point, with a search for lower electronic states, in the DFT code (128 atoms): 56 s on 16 vCPUs (AMD EPYC).", "RPBE stresses of the perfect crystal, for its lattice, in the DFT code (2 atoms): 7 s on 16 vCPUs (AMD EPYC).", "RPBE single point, with a search for lower electronic states, in the DFT code, 3 runs (128 to 204 atoms): 23 to 50 s each on one H100.", "RPBE single point, with a search for lower electronic states, in the DFT code (128 atoms): 88 s on 16 vCPUs (AMD EPYC).", "r²SCAN relaxation, 2 runs (204 atoms): 14 s each on one H200.", "r²SCAN relaxation, 13 runs (204 atoms): 129 to 417 s each on 16 vCPUs (AMD EPYC, AMD EPYC 9755, Intel Xeon, Intel Xeon 6975P-C).", "r²SCAN single point, with a search for lower electronic states, in the DFT code, 7 runs (204 atoms): 797 to 3,229 s each on 16 vCPUs (AMD EPYC, Intel Xeon, Intel Xeon 6975P-C, Intel Xeon Platinum 8259CL).", "PBEsol single point, with a search for lower electronic states, in the DFT code, 2 runs (204 atoms): 28 s each on one H200.", "RPBE single point, with a search for lower electronic states, in the DFT code, 2 runs (204 atoms): 33 to 34 s each on one H200.", "r²SCAN relaxation, 4 runs (204 atoms): 13 to 14 s each on one H100.", "r²SCAN single point, with a search for lower electronic states, in the DFT code, 2 runs (204 atoms): 78 to 81 s each on one H100."]}